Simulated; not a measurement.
{"material": "C2/m TaAs₂(100) on Pnma GeSe(100)", "family": "metals on semiconductors and insulators", "design": {"substrate": "GeSe", "film": "TaAs2", "fit": 1}, "method": "One abrupt interface between two stoichiometric slabs in vacuum, at 0 K, with the film strained to the substrate. Indices are on the axes of each space group's standard setting. Each crystal was relaxed beforehand in r²SCAN+rVV10 in VASP. The learned potential PET-MAD ranked its faces and endings, and with D3 chose the arrangement, and but for magnetic metals and some other magnets set the film's thinning and inner displacements and each slab's far face, which DFT holds as they are. r²SCAN+rVV10 in our DFT code (PAW, 480 eV, dipole correction) relaxed up to 6 Å on each side of the interface, and the same atoms of each slab alone, for up to three pairs of endings. The values are those of the pair with the highest work of separation less the cost of its two cuts, which is the potential's less what the bare slabs gain in DFT. Band edges are those of the unstrained bulk crystals in HSE06, plus any spin–orbit shift from r²SCAN in VASP, lined up by the atoms' potentials in each slab's middle, and followed to the interface along any field there.", "check_against_measurements": {"summary": "The barriers were compared with published measurements on 249 pairs, whatever face was measured and with a pair's two barriers related by its measured gap, and were 0.45 eV off for electrons and 0.53 for holes (root mean square), with the largest misses on wide gaps. Their differences between two substrates under one metal beat predicting none, though for electrons only narrowly without the gaps of over 5 eV, but those between two metals on one substrate didn't: they were 0.44 eV off against 0.38, though 70% of those measured at 0.2 eV or more had the right sign. The works were compared with those of 62 pairs, mostly from liquid drops on ceramics or glass and then raised by 28% (the median by which the solid metals' calculated surface energies exceed their liquids' measured surface tensions), and were 0.76 J/m² too high on average, most of all on nitrides, SiC and diamond, and their differences were worse than predicting none (1.04 against 0.54 J/m²). The dipole is unchecked. Where two metals' barriers were calculated to differ by 0.65 eV or more, the measured difference was typically a third of that, so a ranking of metals is the calculation's, and may not hold in real contacts. The 25 electron barriers that were calculated at 0.6 eV or less, with 1.5 eV or more for holes, were 0.5 eV too low on average. About a fifth of the library was added after this comparison: most of its magnets, ordered alloys and semimetals, every crystal of over 24 atoms, and those with Pr, Nd or a noble gas. Eleven electron barriers with those metals, seven of them Cr's, were then 0.77 eV off, or 0.43 without Cr on BN, which was 2.2 eV too low. Three more were stopped unfinished.", "properties": {"electron barrier": {"bar": "missed, with an error in a change of substrate of 0.63 eV, against a bar of 0.40 and 1.31 for predicting no change", "least_change_taken_as_resolved": "0.65 eV"}, "hole barrier": {"bar": "missed, with an error in a change of substrate of 0.80 eV, against a bar of 0.40 and 1.71 for predicting no change", "least_change_taken_as_resolved": "0.8 eV"}}, "failed": {"a barrier's change between two metals on one substrate": "an error of 0.44 eV, against a bar of 0.40 and 0.38 for predicting no change", "work of separation": "an error in a change of 1.04 J/m², against a bar of 0.45 and 0.54 for predicting no change"}}, "known_limit": "Against measurements of liquid metals on crystals with a gap, this method's works of separation did worse than predicting no change. They are those of ideal, clean faces, and can be many times the measured ones, above all on diamond, SiC and nitrides.", "warnings": ["Nothing tests how far the two crystals would react in time, or whether this interface could be grown. Other faces, endings or oxygen contents can give very different values."], "caution": "Some of these results are doubtful; see the notes after them.", "substrate": {"formula": "GeSe", "space_group": "Pnma", "lattice_lengths_A": [10.904, 3.785, 4.571], "face": "(100)", "cells_in_the_ending": 1, "outer_planes_before_relaxing": "GeSe, GeSe at 2.6 Å", "on_the_relaxed_bare_face": "each element's outermost atom lies at a depth of 0.0 Å for Ge and 0.2 Å for Se", "hse06_gap_eV": 1.33, "r2scan_rvv10_gap_without_spin_orbit_coupling_eV": 1.04, "spin_orbit_coupling_included": true, "bare_ionisation_energy_eV": 4.94, "bare_electron_affinity_eV": 3.6}, "film": {"formula": "TaAs2", "space_group": "C2/m", "lattice_lengths_A": [9.348, 3.406, 7.78], "face": "(100)", "cells_in_the_ending": 1, "outer_planes_before_relaxing": "As, TaAs at 0.4 Å, TaAs at 2.1 Å, As at 2.5 Å", "on_the_relaxed_bare_face": "each element's outermost atom lies at a depth of 0.0 Å for As and 0.8 Å for Ta", "note": "The lattice lengths are the unstrained crystal's, and the bare levels the strained film's.", "bare_work_function_eV": 5.08}, "fit": "4 cells of TaAs₂(100) on 6 of GeSe(100), with [001] along [010], in 103.8 Å² and 192 atoms; the film is strained by +0.7% and −2.7% in the plane and +0.8% along its normal", "values": {"electron_barrier_eV": 0.54, "hole_barrier_eV": 0.79, "work_of_separation_J_per_m2": 0.73, "shortest_distance_across_A": 2.55, "interface_dipole_eV": 0.93}, "standard_errors": {}, "definitions": {"electron_barrier_eV": "The substrate's conduction edge less the Fermi level.", "hole_barrier_eV": "The Fermi level less the substrate's valence edge.", "work_of_separation_J_per_m2": "The energy to part the interface into two relaxed slabs, with the film still strained.", "shortest_distance_across_A": "The shortest distance between an atom of the substrate and one of the film.", "interface_dipole_eV": "How far joining raises the film's levels against the substrate's, from where a common vacuum level puts them."}, "search": ["the learned potential PET-MAD, with D3's dispersion, relaxed 32 placings, and has a work of separation of 0.80 J/m² for this one", "GeSe ends, before relaxing and in one cell of its face, in GeSe, GeSe at 2.6 Å", "TaAs₂ ends, before relaxing and in one cell of its face, in As, TaAs at 0.4 Å, TaAs at 2.1 Å, As at 2.5 Å"], "other_endings": [], "bonding": "shortest distance across 2.55 Å (As–Ge, the film's atom first); contacts within 1.17 times their covalent radii and 0.7 Å of both atoms' shortest: As–Ge 5.8 per nm² at 2.55–2.73 Å, Ta–Se 3.9 per nm² at 2.61–2.81 Å, Ta–Ge 1.9 per nm² at 2.71–3.07 Å", "structure": {"cell_A": [[7.571, 0.0, 0.0], [0.0, 13.713, 0.0], [0.0, 0.0, 51.2]], "symbols": "Ge Se Se Ge Ge Se Se Ge Ge Se Se Ge Ge Se Se Ge Ge Se Se Ge Ge Se Se Ge Ge Se Se Ge Ge Se Se Ge Ge Se Se Ge Ge Se Se Ge Ge Se Se Ge Ge Se Se Ge Ge Se Se Ge Ge Se Se Ge Ge Se Se Ge Ge Se Se Ge Ge Se Se Ge Ge Se Se Ge Ge Se Se Ge Ge Se Se Ge Ge Se Se Ge Ge Se Se Ge Ge Se Se Ge Ge Se Se Ge Ge Se Se Ge Ge Se Se Ge Ge Se Se Ge Ge Se Se Ge Ge Se Se Ge Ge Se Se Ge As As Ta Ta As As As As Ta Ta As As As As Ta Ta As As As As Ta Ta As As As As Ta Ta As As As As Ta Ta As As As As Ta Ta As As As As Ta Ta As As As As Ta Ta As As As As Ta Ta As As As As Ta Ta As As As As Ta Ta As As", "substrate_atoms": 120, "positions_from_the_learned_potential_A": [[2.83, 2.82, 6.74], [0.94, 4.54, 6.95], [2.84, 2.26, 9.21], [0.94, 0.55, 9.42], [2.84, 4.04, 12.25], [0.95, 2.34, 12.52], [2.84, 0.05, 14.75], [0.95, 1.75, 15.02], [2.84, 2.82, 17.7], [0.95, 4.52, 17.97], [2.84, 2.23, 20.2], [0.95, 0.53, 20.47], [2.84, 4.04, 23.16], [0.95, 2.34, 23.42], [2.84, 0.05, 25.65], [0.95, 1.75, 25.92], [2.93, 3.28, 28.12], [0.96, 4.73, 28.84], [2.84, 3.2, 31.58], [1.47, 1.16, 31.82], [2.83, 7.39, 6.74], [0.94, 9.11, 6.95], [2.84, 6.83, 9.21], [0.94, 5.12, 9.42], [2.84, 8.61, 12.25], [0.95, 6.91, 12.52], [2.84, 4.62, 14.75], [0.95, 6.33, 15.02], [2.84, 7.39, 17.7], [0.95, 9.09, 17.97], [2.84, 6.81, 20.2], [0.95, 5.1, 20.47], [2.84, 8.61, 23.16], [0.95, 6.91, 23.42], [2.84, 4.62, 25.65], [0.95, 6.33, 25.92], [2.75, 7.84, 28.06], [0.96, 9.35, 28.84], [2.65, 6.89, 31.53], [0.95, 4.87, 31.46], [2.83, 11.96, 6.74], [0.94, 13.68, 6.95], [2.84, 11.4, 9.21], [0.94, 9.69, 9.42], [2.84, 13.18, 12.25], [0.95, 11.48, 12.52], [2.84, 9.19, 14.75], [0.95, 10.9, 15.02], [2.84, 11.96, 17.7], [0.95, 13.66, 17.97], [2.84, 11.38, 20.2], [0.95, 9.67, 20.47], [2.84, 13.18, 23.16], [0.95, 11.48, 23.42], [2.84, 9.19, 25.65], [0.95, 10.9, 25.92], [2.9, 12.41, 28.41], [1.05, 0.12, 29.33], [2.39, 11.56, 32.08], [0.69, 9.7, 31.78], [6.62, 2.82, 6.74], [4.73, 4.54, 6.95], [6.62, 2.26, 9.21], [4.73, 0.55, 9.42], [6.62, 4.04, 12.25], [4.73, 2.34, 12.52], [6.62, 0.05, 14.75], [4.73, 1.75, 15.02], [6.62, 2.82, 17.7], [4.73, 4.52, 17.97], [6.62, 2.23, 20.2], [4.73, 0.53, 20.47], [6.62, 4.04, 23.16], [4.73, 2.34, 23.42], [6.62, 0.05, 25.65], [4.73, 1.75, 25.92], [6.77, 2.86, 28.83], [4.89, 4.68, 28.89], [6.88, 2.4, 31.4], [5.59, 13.63, 32.26], [6.62, 7.39, 6.74], [4.73, 9.11, 6.95], [6.62, 6.83, 9.21], [4.73, 5.12, 9.42], [6.62, 8.61, 12.25], [4.73, 6.91, 12.52], [6.62, 4.62, 14.75], [4.73, 6.33, 15.02], [6.62, 7.39, 17.7], [4.73, 9.09, 17.97], [6.62, 6.81, 20.2], [4.73, 5.1, 20.47], [6.62, 8.61, 23.16], [4.73, 6.91, 23.42], [6.62, 4.62, 25.65], [4.73, 6.33, 25.92], [6.63, 7.69, 28.56], [4.67, 9.36, 28.69], [6.44, 7.33, 31.16], [4.71, 5.51, 31.37], [6.62, 11.96, 6.74], [4.73, 13.68, 6.95], [6.62, 11.4, 9.21], [4.73, 9.69, 9.42], [6.62, 13.18, 12.25], [4.73, 11.48, 12.52], [6.62, 9.19, 14.75], [4.73, 10.9, 15.02], [6.62, 11.96, 17.7], [4.73, 13.66, 17.97], [6.62, 11.38, 20.2], [4.73, 9.67, 20.47], [6.62, 13.18, 23.16], [4.73, 11.48, 23.42], [6.62, 9.19, 25.65], [4.73, 10.9, 25.92], [6.61, 12.22, 28.76], [4.73, 0.14, 29.17], [6.35, 11.2, 31.17], [4.64, 9.25, 31.31], [1.54, 6.75, 44.46], [5.96, 8.46, 44.17], [3.33, 8.46, 43.83], [7.15, 10.17, 42.51], [4.54, 6.75, 42.28], [1.59, 8.46, 41.88], [6.65, 8.46, 40.44], [3.72, 6.75, 39.98], [1.09, 6.75, 39.87], [4.89, 8.45, 38.38], [2.28, 8.45, 38.23], [6.91, 6.73, 37.84], [4.4, 6.74, 36.29], [1.49, 8.46, 35.88], [6.45, 8.44, 35.83], [2.66, 10.23, 34.32], [0.05, 6.75, 34.16], [4.56, 8.54, 33.95], [1.54, 3.32, 44.46], [5.96, 5.03, 44.17], [3.33, 5.04, 43.83], [7.15, 6.75, 42.51], [4.54, 3.32, 42.28], [1.59, 5.03, 41.88], [6.65, 5.03, 40.44], [3.72, 3.32, 39.98], [1.09, 3.32, 39.87], [4.89, 5.03, 38.36], [2.27, 5.03, 38.22], [6.91, 3.32, 37.83], [4.4, 3.32, 36.31], [1.5, 5.05, 35.83], [6.45, 5.04, 35.78], [2.68, 6.8, 34.2], [0.06, 3.3, 34.17], [4.57, 5.04, 33.92], [1.54, 13.61, 44.46], [5.96, 1.61, 44.17], [3.33, 1.61, 43.83], [7.15, 3.32, 42.51], [4.54, 13.61, 42.28], [1.59, 1.6, 41.88], [6.65, 1.6, 40.44], [3.72, 13.6, 39.98], [1.09, 13.6, 39.87], [4.88, 1.61, 38.37], [2.27, 1.59, 38.2], [6.9, 13.62, 37.85], [4.39, 13.59, 36.24], [1.47, 1.58, 35.84], [6.42, 1.6, 35.81], [2.67, 3.3, 34.23], [7.42, 13.57, 34.08], [4.51, 1.56, 33.96], [1.54, 10.18, 44.46], [5.96, 11.89, 44.17], [3.33, 11.89, 43.83], [7.15, 13.6, 42.51], [4.54, 10.18, 42.28], [1.59, 11.89, 41.88], [6.65, 11.89, 40.44], [3.72, 10.18, 39.98], [1.09, 10.17, 39.87], [4.89, 11.9, 38.39], [2.28, 11.91, 38.23], [6.92, 10.16, 37.86], [4.41, 10.17, 36.35], [1.5, 11.91, 35.91], [6.46, 11.87, 35.87], [2.53, 13.55, 34.11], [7.56, 10.14, 34.21], [4.6, 11.9, 34.05]], "relaxed_positions_A": [[2.83, 2.82, 6.74], [0.94, 4.54, 6.95], [2.84, 2.26, 9.21], [0.94, 0.55, 9.42], [2.84, 4.04, 12.25], [0.95, 2.34, 12.52], [2.84, 0.05, 14.75], [0.95, 1.75, 15.02], [2.84, 2.82, 17.7], [0.95, 4.52, 17.97], [2.84, 2.23, 20.2], [0.95, 0.53, 20.47], [2.84, 4.04, 23.16], [0.95, 2.34, 23.42], [2.84, 0.05, 25.65], [0.95, 1.75, 25.92], [2.99, 3.2, 28.26], [1.01, 4.71, 28.86], [2.92, 3.29, 31.59], [1.62, 1.34, 32.11], [2.83, 7.39, 6.74], [0.94, 9.11, 6.95], [2.84, 6.83, 9.21], [0.94, 5.12, 9.42], [2.84, 8.61, 12.25], [0.95, 6.91, 12.52], [2.84, 4.62, 14.75], [0.95, 6.33, 15.02], [2.84, 7.39, 17.7], [0.95, 9.09, 17.97], [2.84, 6.81, 20.2], [0.95, 5.1, 20.47], [2.84, 8.61, 23.16], [0.95, 6.91, 23.42], [2.84, 4.62, 25.65], [0.95, 6.33, 25.92], [2.73, 7.78, 28.06], [0.97, 9.33, 28.79], [2.64, 6.93, 31.55], [0.97, 4.91, 31.5], [2.83, 11.96, 6.74], [0.94, 13.68, 6.95], [2.84, 11.4, 9.21], [0.94, 9.69, 9.42], [2.84, 13.18, 12.25], [0.95, 11.48, 12.52], [2.84, 9.19, 14.75], [0.95, 10.9, 15.02], [2.84, 11.96, 17.7], [0.95, 13.66, 17.97], [2.84, 11.38, 20.2], [0.95, 9.67, 20.47], [2.84, 13.18, 23.16], [0.95, 11.48, 23.42], [2.84, 9.19, 25.65], [0.95, 10.9, 25.92], [2.84, 12.4, 28.19], [0.97, -0.01, 29.14], [2.34, 11.63, 32.17], [0.66, 9.8, 31.76], [6.62, 2.82, 6.74], [4.73, 4.54, 6.95], [6.62, 2.26, 9.21], [4.73, 0.55, 9.42], [6.62, 4.04, 12.25], [4.73, 2.34, 12.52], [6.62, 0.05, 14.75], [4.73, 1.75, 15.02], [6.62, 2.82, 17.7], [4.73, 4.52, 17.97], [6.62, 2.23, 20.2], [4.73, 0.53, 20.47], [6.62, 4.04, 23.16], [4.73, 2.34, 23.42], [6.62, 0.05, 25.65], [4.73, 1.75, 25.92], [6.86, 2.82, 28.85], [4.92, 4.62, 28.9], [6.98, 2.32, 31.46], [5.56, 13.68, 32.25], [6.62, 7.39, 6.74], [4.73, 9.11, 6.95], [6.62, 6.83, 9.21], [4.73, 5.12, 9.42], [6.62, 8.61, 12.25], [4.73, 6.91, 12.52], [6.62, 4.62, 14.75], [4.73, 6.33, 15.02], [6.62, 7.39, 17.7], [4.73, 9.09, 17.97], [6.62, 6.81, 20.2], [4.73, 5.1, 20.47], [6.62, 8.61, 23.16], [4.73, 6.91, 23.42], [6.62, 4.62, 25.65], [4.73, 6.33, 25.92], [6.63, 7.68, 28.51], [4.64, 9.32, 28.59], [6.44, 7.38, 31.11], [4.73, 5.58, 31.41], [6.62, 11.96, 6.74], [4.73, 13.68, 6.95], [6.62, 11.4, 9.21], [4.73, 9.69, 9.42], [6.62, 13.18, 12.25], [4.73, 11.48, 12.52], [6.62, 9.19, 14.75], [4.73, 10.9, 15.02], [6.62, 11.96, 17.7], [4.73, 13.66, 17.97], [6.62, 11.38, 20.2], [4.73, 9.67, 20.47], [6.62, 13.18, 23.16], [4.73, 11.48, 23.42], [6.62, 9.19, 25.65], [4.73, 10.9, 25.92], [6.57, 12.21, 28.56], [4.65, 0.14, 29.01], [6.33, 11.24, 31.01], [4.65, 9.3, 31.24], [1.55, 6.76, 44.52], [5.97, 8.47, 44.22], [3.34, 8.47, 43.88], [7.16, 10.18, 42.57], [4.55, 6.76, 42.33], [1.6, 8.47, 41.93], [6.66, 8.47, 40.49], [3.73, 6.76, 40.03], [1.1, 6.75, 39.92], [4.9, 8.47, 38.42], [2.28, 8.46, 38.26], [6.91, 6.75, 37.91], [4.42, 6.76, 36.32], [1.5, 8.47, 35.89], [6.45, 8.46, 35.87], [2.7, 10.24, 34.35], [0.05, 6.75, 34.23], [4.64, 8.58, 33.88], [1.55, 3.33, 44.52], [5.97, 5.04, 44.22], [3.34, 5.04, 43.88], [7.16, 6.75, 42.57], [4.55, 3.33, 42.33], [1.6, 5.04, 41.93], [6.66, 5.04, 40.49], [3.73, 3.33, 40.03], [1.1, 3.32, 39.92], [4.89, 5.04, 38.4], [2.27, 5.05, 38.25], [6.92, 3.33, 37.89], [4.4, 3.33, 36.35], [1.49, 5.08, 35.82], [6.44, 5.05, 35.87], [2.76, 6.84, 34.2], [0.04, 3.3, 34.23], [4.61, 5.05, 33.93], [1.55, 13.62, 44.52], [5.97, 1.61, 44.22], [3.34, 1.62, 43.88], [7.16, 3.33, 42.57], [4.55, 13.62, 42.33], [1.6, 1.61, 41.93], [6.66, 1.61, 40.49], [3.73, 13.61, 40.03], [1.1, 13.61, 39.92], [4.89, 1.63, 38.41], [2.26, 1.61, 38.24], [6.91, 13.62, 37.9], [4.4, 13.6, 36.28], [1.48, 1.59, 35.88], [6.42, 1.6, 35.85], [2.69, 3.28, 34.25], [7.38, 13.56, 34.08], [4.56, 1.59, 33.94], [1.55, 10.19, 44.52], [5.97, 11.9, 44.22], [3.34, 11.9, 43.88], [7.16, 13.61, 42.57], [4.55, 10.19, 42.33], [1.6, 11.9, 41.93], [6.66, 11.9, 40.49], [3.73, 10.18, 40.03], [1.1, 10.18, 39.92], [4.9, 11.9, 38.42], [2.28, 11.91, 38.27], [6.93, 10.17, 37.91], [4.43, 10.2, 36.39], [1.49, 11.91, 35.95], [6.46, 11.88, 35.89], [2.54, 13.58, 34.19], [7.54, 10.14, 34.19], [4.63, 11.92, 34.03]], "largest_force_eV_per_A": 0.049}, "notes_on_the_results": {"warnings": ["TaAs₂ has few states at its Fermi level, which its faces, strain or doping can therefore move, and it's calculated without spin–orbit coupling.", "The joined cell has rearranged, moving an atom of Ge in GeSe by 1.3 Å, and another search could end elsewhere.", "The crystals have begun to react or mix, and the values include that. These atoms have lost at least half of their shortest bonds to their own crystal, and are bonded to the other: 1 Se of GeSe (from Ge to Ta).", "The calculated cell of GeSe differs in shape from its measured one by over 5%, so the fit and the strains may not be the real crystal's."]}, "run_times": ["structure search with the learned potential PET-MAD and D3 (192 atoms): 516 s on 16 vCPUs (AMD EPYC).", "r²SCAN+rVV10 potentials and edges of a bulk crystal in our DFT code (8 atoms): 7 s on 16 vCPUs (AMD EPYC).", "HSE06 band edges of a bulk crystal in our DFT code (8 atoms): 10 s on 16 vCPUs (AMD EPYC).", "r²SCAN+rVV10 relaxation of a slab in our DFT code, 3 runs (72 to 192 atoms): 61 to 948 s each on 16 vCPUs (AMD EPYC).", "r²SCAN+rVV10 single point of a slab in our DFT code, 2 runs (120 to 192 atoms): 204 to 618 s each on 60 vCPUs (Intel Xeon).", "r²SCAN+rVV10 single point of a slab in our DFT code (72 atoms): 141 s on 16 vCPUs (AMD EPYC)."]}